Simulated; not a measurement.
{"property": "hyperfine couplings of a paramagnetic defect, as ESR and ENDOR would see them", "host": "bixbyite Y₂O₃", "formula": "Y2O3", "defect": "Ca on a site of Y", "symbol": "Ca_Y", "charge": 1, "spin_S": "1", "lies_on": "site 1 of Y's 2 kinds (6 O at a mean 2.28 Å in the crystal)", "method": "Every coupling is calculated by DFT, and not measured, in the plane-wave PAW program VASP 6.6.1 (a patched build), with the tensors as in Szász, Hornos, Marsman and Gali (Phys. Rev. B 88, 075202). Each is under its method's name: the screened hybrid HSE06; DD-PBE0, an unscreened hybrid with a share of 1/ε∞ = 0.267 of exact exchange (with ε∞ from r²SCAN in our DFT code); the meta-GGA r²SCAN; or the GGA PBEsol. With less exact exchange a trapped carrier tends to spread further. The cell has 160 sites, on r²SCAN's lattice from our DFT code, with the Γ point alone, a cutoff of 400 eV and the PAW files Ca_sv_GW, O and Y_sv. The starting structure and the spin came from an earlier search over sites, shapes and spins, in r²SCAN and HSE06 in our DFT code. HSE06 relaxed it at that spin, aiming at forces under 0.05 eV/Å. Each method was then made self-consistent at that one structure and spin, from HSE06's orbitals. The contact term includes VASP's perturbative term for the core's polarisation at O, which VASP finds with a GGA's potential in every method. It leaves out the frozen core's polarisation at Ca and Y. No zero-field splitting is given, since this method can't give one for spins on heavier atoms or on separate anions. The calculation is scalar-relativistic, with no spin–orbit coupling, and so has no g shift and no orbital term. It has no vibrations either. Nuclear spins, moments and abundances are from EasySpin's table, after Stone (IAEA INDC(NDS)-0658 and 0650).", "lab_check": "For nuclei other than transition-metal guests' own, the method passed its check against 73 measured couplings of 45 centres: HSE06's median error in a coupling's size was 7%, with 65 within 30%. DD-PBE0's was 7%, r²SCAN's 10% and PBEsol's 19%. HSE06's median error in 16 measured quadrupole couplings' sizes was 8%, and 58 of 71 centres had the point group of their source's model. Signs weren't checked, and many of the measured values were read from abstracts or from others' tables. Another 8 measured centres have no finished calculation.", "known_error": "In tests in HSE06 on a few centres, the largest coupling of the atom with the most spin changed by up to 7% in a cell twice as large (5 centres, in SiC, AlN, Si₃N₄ and HfO₂), by up to 3% with a higher cutoff and finer grids (9 centres), and by under 1% when relaxed further (10). In the first two of those tests, weaker couplings changed by up to 11% and 6%. All of those were at the Γ point. For five more centres in smaller cells of InGaZnO₄, In₂O₃ and ZnO, three of them at a mean-value point, the higher cutoff and finer grids changed none by over 4%. In narrower gaps the spin reaches further, and the errors are larger: for Se⁺ in Si, in PBEsol, 512 sites on a mesh changed the nearest Si's coupling by about 20%, and a weaker one by over a factor of two. Each PAW file was tested on a few small radicals or free ions, against all-electron X2C in PySCF in the same functional, with the coupling's operator by our own code. Each isotope below has VASP's error in a for the worst test with s-like spin, and for the worst with pure p or d spin, whose a comes from polarisation alone, where there was such a test. Those errors are percentages of the all-electron HSE06 value, and a positive one lies on the side away from zero. With p or d spin, much of r²SCAN's and PBEsol's difference from HSE06 in a is this error in the core's treatment, so b and the atoms' spins compare the functionals more fairly. The field gradients weren't tested in that way. Quadrupole couplings of B, Zn, Ga, Ge and In may be somewhat off. Searching 61 defects again, with three times the random moves, found a lower state at 7 of their 183 stable charges (4%).", "definitions": "Couplings are for H = S·A·I, with the state's whole spin S, and include the sign of the isotope's magnetic moment. The isotropic part a is the contact term. The axial part b is half of the dipolar principal value of largest size, so an axial tensor has a + 2b along its axis and a − b across it. At g = 2, 28.0 MHz splits a line by 1 mT. Vzz is the electric field gradient's principal value of largest size, and η is |Vxx − Vyy|/|Vzz|. In the methods other than HSE06, b and Vzz are from the principal values whose axes lie nearest to HSE06's. An atom's spin is the net spin, in electrons, of all the space that is nearer to it than to any other atom, so a vacancy's is shared among its neighbours. The parts by angular momentum are those within its PAW sphere, which misses much of a diffuse orbital and can take in some of a neighbour's. Places are in Å from the defect's middle. They and the axes are in the Cartesian frame of the primitive cell below. A small v is a vacancy.", "notes": ["The search met a lower state, at this charge or another, in which the host had rearranged further or another defect had formed. That state wasn't taken as a start."], "structure_in_HSE06": {"in_words": "One Ca lies on a 6-fold site of Y, with 6 O at 2.28 to 2.51 Å.", "atoms_as_element_x_y_z_spin": ["Ca 0.00 0.00 0.00 0.00", "O -1.27 -1.16 -1.49 0.00", "O -1.38 1.39 1.18 0.02", "O -0.95 -1.57 1.45 0.00", "O 1.27 1.45 -1.35 0.03", "O 1.49 1.01 1.72 0.80", "O 1.80 -1.42 -1.02 0.80"]}, "spin_on_all_atoms_by_element": {"HSE06": {"Ca": 0.0, "O": 2.05, "Y": -0.05}, "DD-PBE0": {"Ca": 0.0, "O": 2.05, "Y": -0.05}, "r²SCAN": {"Ca": 0.0, "O": 2.06, "Y": -0.06}, "PBEsol": {"Ca": 0.0, "O": 2.04, "Y": -0.04}}, "isotopes": {"⁴³Ca": {"I": "7/2", "γ/2π_MHz/T": -2.869, "Q_barn": -0.0408, "natural_abundance_percent": 0.135, "tests_on_radicals": {"with s-like spin": {"all_electron_a_in_HSE06_MHz": -299, "VASP's_error_percent": {"HSE06": 2, "r²SCAN": 3, "PBEsol": 3}}, "VASP's_error_in_b_in_HSE06_percent": -3}}, "¹⁷O": {"I": "5/2", "γ/2π_MHz/T": -5.774, "Q_barn": -0.0256, "natural_abundance_percent": 0.038, "tests_on_radicals": {"with s-like spin": {"all_electron_a_in_HSE06_MHz": -275, "VASP's_error_percent": {"HSE06": 3, "r²SCAN": 15, "PBEsol": 6}}, "with pure p spin": {"all_electron_a_in_HSE06_MHz": -58.8, "VASP's_error_percent": {"HSE06": 5, "r²SCAN": 69, "PBEsol": 19}}, "VASP's_error_in_b_in_HSE06_percent": 2}}, "⁸⁹Y": {"I": "1/2", "γ/2π_MHz/T": -2.095, "natural_abundance_percent": 100.0, "tests_on_radicals": {"with pure d spin": "none", "with s-like spin": {"all_electron_a_in_HSE06_MHz": -782, "VASP's_error_percent": {"HSE06": 3, "r²SCAN": 4, "PBEsol": 3}}, "VASP's_error_in_b_in_HSE06_percent": 8}}}, "about_the_shells": "No symmetry was imposed on the runs. The approximate point group has those of the crystal's operations that keep the nearby atoms within 0.07 Å (0.2 Å in a flexible network, if its bonds match), and the main spins and their couplings within 15%, in HSE06 or on a mesh if one was run. Spins and tensors are averaged over it, since the supercell and its k-point often have less symmetry than the defect. Where they split like nuclei by more than that, the group found is too low. A shell is the nuclei of one element that lie about as far from the defect's middle and whose principal values match within about 5% of the largest, by symmetry or by chance. Its values are their mean, and its place, neighbours and axis are those of one of them. Only the defect's own atoms, those with the most spin and the most strongly coupled are given, and none that lies nearly as close to the defect's image in the next cell. The values are for one frozen structure, whose spin can be gathered on fewer atoms than ESR finds. A real centre that hops or tunnels between like distortions shows their average, and one on another of the host's sites may differ.", "approximate_point_group": "C1", "shells": [{"nucleus": "⁴³Ca", "count": 1, "role": "the defect's own", "place_Å": "0.00 0.00 0.00", "from_the_nearest_atom_with_the_most_spin_Å": 2.49, "neighbours": "6 O at 2.28 to 2.51 Å", "spin_on_each_atom": {"HSE06": -0.001, "DD-PBE0": -0.001, "r²SCAN": -0.004, "PBEsol": -0.003}, "spin_in_its_sphere_in_HSE06": {"s": -0.001, "p": 0.001, "d": -0.002}, "isotropic_a_MHz": {"HSE06": 0.94, "DD-PBE0": 0.84, "r²SCAN": 1.44, "PBEsol": 1.28}, "axial_b_MHz": {"HSE06": 0.28, "DD-PBE0": 0.28, "r²SCAN": 0.23, "PBEsol": 0.21}, "principal_values_in_HSE06_MHz": [1.5, 0.81, 0.53], "axis_of_b_in_HSE06": "0.39 0.66 -0.64", "quadrupole_coupling_eQVzz/h_MHz": {"HSE06": -4.76, "DD-PBE0": -4.77, "r²SCAN": -4.52, "PBEsol": -4.14}, "η_in_HSE06": 0.32}, {"nucleus": "¹⁷O", "count": 2, "role": "the one with the most spin in HSE06", "place_Å": "1.49 1.01 1.72", "neighbours": "3 Y at 2.31 to 2.56 Å and 1 Ca at 2.49 Å", "spin_on_each_atom": {"HSE06": 0.797, "DD-PBE0": 0.816, "r²SCAN": 0.647, "PBEsol": 0.496}, "spin_in_its_sphere_in_HSE06": {"s": 0.01, "p": 0.632}, "isotropic_a_MHz": {"HSE06": -18.0, "DD-PBE0": -18.4, "r²SCAN": -35.2, "PBEsol": -8.05}, "core's_part_of_a_in_HSE06_MHz": 49.4, "axial_b_MHz": {"HSE06": -57.9, "DD-PBE0": -59.2, "r²SCAN": -47.8, "PBEsol": -35.3}, "principal_values_in_HSE06_MHz": [-134, 40.4, 39.5], "axis_of_b_in_HSE06": "0.61 0.71 -0.35", "quadrupole_coupling_eQVzz/h_MHz": {"HSE06": -14.9, "DD-PBE0": -15.3, "r²SCAN": -11.9, "PBEsol": -8.63}, "η_in_HSE06": 0.05}, {"nucleus": "¹⁷O", "count": 1, "place_Å": "1.53 -4.20 -1.44", "from_the_nearest_atom_with_the_most_spin_Å": 2.82, "neighbours": "4 Y at 2.26 to 2.35 Å", "spin_on_each_atom": {"HSE06": 0.076, "DD-PBE0": 0.07, "r²SCAN": 0.099, "PBEsol": 0.106}, "spin_in_its_sphere_in_HSE06": {"s": 0.002, "p": 0.068}, "isotropic_a_MHz": {"HSE06": -4.55, "DD-PBE0": -4.55, "r²SCAN": -6.71, "PBEsol": -2.66}, "core's_part_of_a_in_HSE06_MHz": 5.51, "axial_b_MHz": {"HSE06": -6.48, "DD-PBE0": -6.09, "r²SCAN": -7.92, "PBEsol": -7.9}, "principal_values_in_HSE06_MHz": [-17.5, 1.96, 1.89], "axis_of_b_in_HSE06": "0.26 0.96 0.12", "quadrupole_coupling_eQVzz/h_MHz": {"HSE06": -1.82, "DD-PBE0": -1.76, "r²SCAN": -2.06, "PBEsol": -1.92}, "η_in_HSE06": 0.23}, {"nucleus": "¹⁷O", "count": 1, "place_Å": "1.62 3.79 1.13", "from_the_nearest_atom_with_the_most_spin_Å": 2.85, "neighbours": "4 Y at 2.24 to 2.34 Å", "spin_on_each_atom": {"HSE06": 0.066, "DD-PBE0": 0.061, "r²SCAN": 0.091, "PBEsol": 0.099}, "spin_in_its_sphere_in_HSE06": {"s": 0.002, "p": 0.061}, "isotropic_a_MHz": {"HSE06": -4.03, "DD-PBE0": -4.0, "r²SCAN": -6.12, "PBEsol": -2.41}, "core's_part_of_a_in_HSE06_MHz": 4.92, "axial_b_MHz": {"HSE06": -5.74, "DD-PBE0": -5.37, "r²SCAN": -7.34, "PBEsol": -7.36}, "principal_values_in_HSE06_MHz": [-15.5, 1.77, 1.65], "axis_of_b_in_HSE06": "0.07 0.93 -0.36", "quadrupole_coupling_eQVzz/h_MHz": {"HSE06": 1.01, "DD-PBE0": 0.98, "r²SCAN": 1.23, "PBEsol": 1.17}, "η_in_HSE06": 0.96}, {"nucleus": "¹⁷O", "count": 1, "place_Å": "1.21 -1.52 -3.81", "from_the_nearest_atom_with_the_most_spin_Å": 2.85, "neighbours": "4 Y at 2.25 to 2.33 Å", "spin_on_each_atom": {"HSE06": 0.056, "DD-PBE0": 0.052, "r²SCAN": 0.079, "PBEsol": 0.087}, "spin_in_its_sphere_in_HSE06": {"s": 0.001, "p": 0.052}, "isotropic_a_MHz": {"HSE06": -3.34, "DD-PBE0": -3.3, "r²SCAN": -5.13, "PBEsol": -2.01}, "core's_part_of_a_in_HSE06_MHz": 4.2, "axial_b_MHz": {"HSE06": -4.95, "DD-PBE0": -4.63, "r²SCAN": -6.44, "PBEsol": -6.57}, "principal_values_in_HSE06_MHz": [-13.2, 1.64, 1.58], "axis_of_b_in_HSE06": "0.39 0.05 0.92", "quadrupole_coupling_eQVzz/h_MHz": {"HSE06": 0.83, "DD-PBE0": 0.81, "r²SCAN": 1.03, "PBEsol": 0.99}, "η_in_HSE06": 0.85}, {"nucleus": "¹⁷O", "count": 1, "place_Å": "1.53 -1.06 3.84", "from_the_nearest_atom_with_the_most_spin_Å": 2.96, "neighbours": "4 Y at 2.22 to 2.38 Å", "spin_on_each_atom": {"HSE06": 0.05, "DD-PBE0": 0.046, "r²SCAN": 0.076, "PBEsol": 0.085}, "spin_in_its_sphere_in_HSE06": {"s": 0.001, "p": 0.046}, "isotropic_a_MHz": {"HSE06": -4.05, "DD-PBE0": -4.04, "r²SCAN": -5.98, "PBEsol": -2.83}, "core's_part_of_a_in_HSE06_MHz": 3.71, "axial_b_MHz": {"HSE06": -4.41, "DD-PBE0": -4.11, "r²SCAN": -6.32, "PBEsol": -6.51}, "principal_values_in_HSE06_MHz": [-12.9, 0.42, 0.29], "axis_of_b_in_HSE06": "0.18 -0.61 0.77", "quadrupole_coupling_eQVzz/h_MHz": {"HSE06": 1.11, "DD-PBE0": 1.09, "r²SCAN": 1.38, "PBEsol": 1.29}, "η_in_HSE06": 0.66}, {"nucleus": "¹⁷O", "count": 1, "place_Å": "4.31 1.44 1.44", "from_the_nearest_atom_with_the_most_spin_Å": 2.87, "neighbours": "4 Y at 2.25 to 2.34 Å", "spin_on_each_atom": {"HSE06": 0.054, "DD-PBE0": 0.05, "r²SCAN": 0.074, "PBEsol": 0.084}, "spin_in_its_sphere_in_HSE06": {"s": 0.001, "p": 0.049}, "isotropic_a_MHz": {"HSE06": -3.3, "DD-PBE0": -3.28, "r²SCAN": -4.97, "PBEsol": -2.06}, "core's_part_of_a_in_HSE06_MHz": 3.98, "axial_b_MHz": {"HSE06": -4.71, "DD-PBE0": -4.43, "r²SCAN": -5.99, "PBEsol": -6.29}, "principal_values_in_HSE06_MHz": [-12.7, 1.46, 1.36], "axis_of_b_in_HSE06": "0.95 0.15 -0.27", "quadrupole_coupling_eQVzz/h_MHz": {"HSE06": -1.41, "DD-PBE0": -1.37, "r²SCAN": -1.59, "PBEsol": -1.51}, "η_in_HSE06": 0.28}, {"nucleus": "⁸⁹Y", "count": 1, "place_Å": "2.83 2.30 -0.03", "from_the_nearest_atom_with_the_most_spin_Å": 2.56, "neighbours": "6 O at 2.16 to 2.56 Å", "spin_on_each_atom": {"HSE06": -0.002, "DD-PBE0": -0.002, "r²SCAN": -0.005, "PBEsol": -0.003}, "spin_in_its_sphere_in_HSE06": {"s": -0.002, "p": 0.003, "d": -0.006, "f": 0.004}, "isotropic_a_MHz": {"HSE06": 4.71, "DD-PBE0": 4.53, "r²SCAN": 4.37, "PBEsol": 3.52}, "axial_b_MHz": {"HSE06": -1.04, "DD-PBE0": -1.07, "r²SCAN": -0.94, "PBEsol": -0.64}, "principal_values_in_HSE06_MHz": [5.76, 5.74, 2.63], "axis_of_b_in_HSE06": "0.57 0.67 -0.48"}], "agreement_between_methods": {"about": "Each is against HSE06. The overlap is 1 − Σ|s − s′|/Σ(|s| + |s′|) over all atoms, and is 1 where their spins are the same. The counts and the mean are over the shells above that have a principal value of 5 MHz or more in HSE06, and the mean is of the changes' sizes, in the principal value whose axis lies nearest to that of HSE06's largest. DD-PBE0 has nearly HSE06's share of exact exchange in this host, so their agreement is little test.", "DD-PBE0": {"overlap_of_the_atoms'_spins": 0.98, "shells_with_the_same_sign_of_a": "7 of 7", "same_strongest_shell": true, "mean_change_in_the_largest_principal_value_percent": 4}, "r²SCAN": {"overlap_of_the_atoms'_spins": 0.85, "shells_with_the_same_sign_of_a": "7 of 7", "same_strongest_shell": true, "mean_change_in_the_largest_principal_value_percent": 27}, "PBEsol": {"overlap_of_the_atoms'_spins": 0.71, "shells_with_the_same_sign_of_a": "7 of 7", "same_strongest_shell": true, "mean_change_in_the_largest_principal_value_percent": 20}}, "host_crystal": {"space_group": "Ia-3", "primitive_cell_Å": ["5.3045 5.3045 5.3045", "5.3045 -5.3045 -5.3045", "-5.3045 5.3045 -5.3045"], "supercell_matrix": [[-1, 1, 0], [0, -1, 1], [1, 2, 1]], "nearest_image_Å": 15}, "run_times": ["a rough start in PBEsol or PBEsol+U, an HSE06 relaxation, and the couplings in HSE06 and then in the three other methods, in VASP (160 atoms): 3,819 s on 32 vCPUs (Intel Xeon)."]}